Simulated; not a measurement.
{"film": "amorphous InGaZnO₄ of low density (4.75 g/cm³)", "defect": "an oxygen vacancy", "method": "Plane-wave PAW DFT in VASP 6.6.1, with the potentials In_d, Ga_d_GW, Zn, O and H, at 450 eV, in a periodic amorphous cell of about 72 metal atoms, made self-consistent at the one k-point (¼, ¼, ¼). Each run begins with a rough one in PBEsol, which in a charged cell gives a BRMIX warning, as it starts from neutral atoms. Every run is a single point at a structure that r²SCAN relaxed in our DFT code, in a cell that a learned potential had quenched. A defect's structure is a minimum from a search about one site. It needn't be the lowest there, nor its charge the stable one. The cell has one defect for about 100 O, and a uniform background cancels any charge. Its O are matched to the perfect film's by the least movement, which also names any vacant site, and a distance from the defect is from the nearest of that site and its H. r²SCAN and LAK are meta-GGAs, and HSE06 is a screened hybrid. A quadrupole coupling, as NMR sees it, is C_Q = eQV_zz/h, where V_zz is the largest principal value in size of the electric field gradient at the nucleus, with the atoms at rest and no spin. η is that tensor's asymmetry, from 0 to 1, and near 1 the sign of C_Q means little. Q is 2.85783 for ²H, −25.58 for ¹⁷O, 772 for ¹¹⁵In, 107 for ⁷¹Ga and 122 for ⁶⁷Zn, in mb (Pyykkö, Mol. Phys. 116, 1328, 2018), the last good to 8%. The cores are frozen, so their polarisation is left out. The atoms described are any H, any hydroxyl's O, the nearest metal to any H on metal and, where electrons are trapped, the nearby metal or pair of metals whose spheres gain most s electrons in r²SCAN. Beside an H, those must also match the metals that hold the electrons in our DFT code. If that leaves no O or no metal, the most changed one is added, which is that within 4 Å whose 1s level the defect moves most, up or down. In, Ga and Zn count as bonded to O within 2.65, 2.35 and 2.5 Å, and to H within 2.45, 2.2 and 2.25, and H to O within 1.3.", "film's_making": "The film is modelled by 8 cubic, periodic and stoichiometric cells of 168 atoms, with no surface and no hydrogen of their own. A learned potential cooled each from a melt, at 10 K/ps from 1,900 to 700 K, in a swollen box that it then released, which left it less dense, with wider voids. r²SCAN relaxed the cells to zero pressure, though a cube keeps a shear stress of about 1 GPa, and aged them: it put a vacancy (neutral, and +2) or a proton at each O, or a hydride beside each metal atom, relaxed, undid that and relaxed again, and kept any form that was over 0.04 eV lower with no O–O or metal–metal bond. A wider search can still find lower ones. A sputtered or ALD film isn't made so, and its structure may differ.", "known_errors": "Against PySCF's r²SCAN with all electrons in 11 small molecules, the gradients at In, Ga and Zn were on average 10 to 12% too small with the usual potentials, and 2 to 4% with semicore ones, which free the next s and p shells. With either they were about 4% too small at O, and 3% too large at H. In four cells of amorphous InGaZnO₄, semicore potentials raised In's by 10%, Ga's by 9% and Zn's by 4%. No value here is corrected for that. In five defects' cells with the usual potentials, a cutoff of 600 eV or four k-points moved an element's in r²SCAN by under 1% on average. No larger cell was tried, and no second code has repeated a film.", "lab_check": "Against seven measured couplings of Zn, Ga and O in crystalline oxides and hydroxides, r²SCAN's median miss was 20%, which misses our bar of 15%, LAK's 20% and HSE06's 18%. r²SCAN's were 20 to 26% too small at three Ga, 43% at the one Zn, and up to 17% too large at three O. With semicore potentials, which we tried afterwards, its median miss was 18%. We found none at In or H, or in a film.", "series": "Quadrupole couplings: oxygen vacancies in amorphous InGaZnO₄ of low density (4.75 g/cm³)", "cell": {"name": "cell 7, site 124, from a later search", "atoms_with_no_defect": "In24 Ga24 Zn24 O96", "side_Å": 13.74, "film's_density_g/cm³": 4.75}, "charge": "+2", "metals_about_the_vacant_site_in_the_perfect_film": "In3Ga", "atoms_within_4_Å_of_the_defect_or_described_below,_by_their_numbers_in_this_cell,_xyz_in_Å": "the vacant site: 0.00 0.00 0.00; O 115: -1.49 -0.73 -0.48; O 109: 0.48 0.71 1.77; In 0: -1.45 0.43 1.28; In 1: 1.35 1.24 -1.30; Ga 40: -0.45 -1.72 -1.61; O 90: -0.46 2.36 -0.85; O 94: 0.90 -0.63 -2.32; O 143: 2.66 -0.13 -0.21; In 12: 2.06 -0.68 1.77; O 125: -2.11 -1.54 2.04; O 136: 1.23 -2.66 1.69; O 72: 2.00 2.73 0.14; O 77: 0.25 -3.27 -0.96; Zn 71: -0.68 -2.98 1.92; O 97: -3.51 0.73 0.48; Ga 37: 0.38 3.60 0.26; Zn 49: 2.72 -1.28 -2.07; In 14: -3.32 -1.59 0.21; Zn 70: 0.88 2.13 3.04; O 75: -0.40 1.67 -3.52; O 138: -1.49 -1.91 -3.11; O 155: -2.40 1.60 2.75", "about_this_form": ["The film doesn't go back once this defect is undone, so its changes include a lasting rearrangement."], "nuclei": [{"nucleus": "¹⁷O of atom 90", "is": "the most changed O within 4 Å", "neighbours_(and_how_many_O_each_metal_has)": "Ga at 1.86 Å (4 O), Ga at 1.87 Å (4 O), In at 2.17 Å (5 O)", "from_the_defect_Å": 2.55, "in_the_perfect_film": "Ga at 1.79 Å (4 O), Ga at 1.85 Å (4 O), In at 2.08 Å (6 O)", "moved_from_there_Å": 0.53, "in_the_perfect_film_in_r²SCAN": {"C_Q_MHz": 4.51, "η": 0.28}, "C_Q_MHz": {"r²SCAN": 2.67, "LAK": 2.43, "HSE06": 2.83}, "η": {"r²SCAN": 0.25, "LAK": 0.25, "HSE06": 0.25}}, {"nucleus": "⁶⁷Zn of atom 70", "is": "the most changed metal within 4 Å", "neighbours": "O at 1.87, 1.95, 2.17 and 2.27 Å; nearest metal Ga at 3.14 Å", "from_the_defect_Å": 3.82, "in_the_perfect_film": "O at 1.80, 1.82 and 2.14 Å; nearest metal Ga at 3.03 Å", "moved_from_there_Å": 0.93, "in_the_perfect_film_in_r²SCAN": {"C_Q_MHz": -51.5, "η": 0.66}, "C_Q_MHz": {"r²SCAN": 45.1, "LAK": 46.0, "HSE06": 45.6}, "η": {"r²SCAN": 0.85, "LAK": 0.84, "HSE06": 0.93}}], "other_atoms_within_4_Å": {"columns": "the atom (and its neighbours), its distance from the defect in Å, C_Q in MHz in the perfect film in r²SCAN, the same here in r²SCAN, LAK and HSE06, and η here in r²SCAN", "rows": ["O 115 (In2Ga, was InGaZn2) 1.73 2.63 4.68 4.32 4.93 0.50", "O 109 (In2Zn) 1.97 2.72 4.65 4.19 4.91 0.21", "In 0 (5 O, was 6 O) 1.98 237 372 368 391 0.27", "In 1 (5 O, was 6 O) 2.25 144 -110 -108 -117 0.46", "Ga 40 (4 O, was 5 O) 2.40 10.6 9.7 9.8 9.9 0.43", "O 94 (In2GaZn) 2.57 -2.34 1.93 1.85 2.00 0.93", "O 143 (In2Zn2) 2.68 -3.58 -3.68 -3.51 -3.86 0.93", "In 12 (5 O) 2.80 -147 156 153 167 0.41", "O 125 (In2Zn2) 3.32 -3.08 -1.44 -1.30 -1.58 0.38", "O 136 (In2Zn2) 3.38 2.64 3.62 3.47 3.76 0.11", "O 72 (InGa2) 3.39 3.81 5.09 4.69 5.31 0.49", "O 77 (In2Ga) 3.42 3.06 5.03 4.59 5.27 0.79", "Zn 71 (4 O) 3.60 -15.3 -16.6 -16.9 -17.3 0.71", "O 97 (In2GaZn) 3.62 -2.05 2.98 2.86 3.07 0.44", "Ga 37 (4 O) 3.62 -22.4 -21.7 -21.6 -22.8 0.62", "Zn 49 (4 O) 3.65 21.0 28.1 28.7 28.6 0.47", "In 14 (6 O) 3.69 -223 -244 -241 -257 0.62", "O 75 (In2Ga) 3.92 5.29 5.03 4.75 5.23 0.49", "O 138 (InGaZn, was In2GaZn) 3.94 2.29 4.37 3.99 4.64 0.34", "O 155 (In3Ga) 3.98 -3.37 3.84 3.57 4.04 0.83"]}, "run_times": ["r²SCAN ground state, with core levels and field gradients, in VASP, 2 runs (167 to 168 atoms): 860 to 931 s each on 16 vCPUs (AMD EPYC).", "LAK ground state, with core levels and field gradients, in VASP (167 atoms): 1,055 s on 16 vCPUs (Intel Xeon).", "HSE06 ground state, with core levels and field gradients, in VASP (167 atoms): 3,240 s on 16 vCPUs (AMD EPYC)."]}